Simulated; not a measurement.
{"series": "BBr2*, on the clean faces of conductors", "what_changes": "the face", "about": "These values are gathered from the members' own records, and the series may have further members that aren't given here. A pair of members is compared in the methods that have both. The methods disagree on it if two put it in opposite orders, each by more than any stated margin, and it's otherwise too close to tell if one is within that margin. Signs are counted likewise. A percentage is null where the mean size is within the margin. Agreement between methods doesn't show that they're right.", "quantities": [{"quantity": "the energy of 2 HBr(g) + BH3(g) → BBr2* + 2.5 H2(g), in eV", "methods_and_checks": ["Plane-wave PAW DFT. rev-vdW-DF2 made the structures and vibrations, from starts that learned potentials proposed, and r²SCAN+rVV10, optB88-vdW and RPBE are single points on those structures. optB88-vdW is close kin to rev-vdW-DF2, so their agreement shows little, and RPBE has no dispersion, so it binds large fragments too weakly. A star marks what is adsorbed. Each fragment is alone in its cell on a clean face, where a film that grows is crowded and rough. Energies are electronic, with no zero-point energy unless they say so. Against 9 binding energies of H, O and small molecules on Ru, Rh and Ir, derived from measurements, the mean absolute error was 0.33 eV (29% of the mean size) in rev-vdW-DF2, 0.49 (43%) in r²SCAN+rVV10, 0.33 (29%) in optB88-vdW and 0.29 (25%) in RPBE. In rev-vdW-DF2, all of them were too strong. RPBE's error is mostly that of NH₃ and two alkanes, which it binds too weakly or not at all. In rev-vdW-DF2, 7 differences between them of over 0.2 eV (0.61 on average) were 25% off, and 100% had the right sign. So rev-vdW-DF2 missed our pass mark (0.2 eV and 25%, with differences under 50% off and 85% right in sign). Trends between faces are barely tested. No measured case had a halogen, a precursor or a large ligand, or was on Mo or a compound."], "members": [{"member": "Mo(111)", "note": "In DFT 3 of its 4 starts didn't stay whole, and the lowest of those became B* + 2 Br*, so this minimum may be a high and short-lived one, whose energy is no guide to how strongly the face binds it.", "rev-vdW-DF2": -3.49, "r²SCAN+rVV10": -3.68, "optB88-vdW": -3.49, "RPBE": -2.56}, {"member": "Mo(321)", "note": "In DFT 2 of its 3 starts didn't stay whole, and the lowest of those became B* + 2 Br*, so this minimum may be a high and short-lived one, whose energy is no guide to how strongly the face binds it.", "rev-vdW-DF2": -3.53, "r²SCAN+rVV10": -3.75, "optB88-vdW": -3.44, "RPBE": -2.47}, {"member": "W(110)", "note": "In DFT 3 of its 6 starts didn't stay whole, and the lowest of those became BBr* + Br*, so this minimum may be a high and short-lived one, whose energy is no guide to how strongly the face binds it.", "rev-vdW-DF2": -3.72, "r²SCAN+rVV10": -4.0, "optB88-vdW": -3.59, "RPBE": -2.62}], "agreement": {"margin": 0.05, "all methods but RPBE": {"on_each_member's_sign": {"agree": 3, "disagree": 0}, "on_each_pair's_order": {"agree": 2, "disagree": 0, "too_close_to_tell": 1}}, "all methods": {"on_each_member's_sign": {"agree": 3, "disagree": 0}, "on_each_pair's_order": {"agree": 2, "disagree": 1}}, "r²SCAN+rVV10 against rev-vdW-DF2": {"on_each_member's_sign": {"agree": 3, "disagree": 0}, "on_each_pair's_order": {"agree": 2, "disagree": 0, "too_close_to_tell": 1}, "mean_difference": -0.23, "mean_absolute_difference_as_percent_of_the_mean_size": 6.4, "mean_absolute_difference_in_changes_between_members_as_percent_of_their_mean_size": 39.1}, "optB88-vdW against rev-vdW-DF2": {"on_each_member's_sign": {"agree": 3, "disagree": 0}, "on_each_pair's_order": {"agree": 2, "disagree": 0, "too_close_to_tell": 1}, "mean_difference": 0.0733, "mean_absolute_difference_as_percent_of_the_mean_size": 2.0, "mean_absolute_difference_in_changes_between_members_as_percent_of_their_mean_size": 56.5}, "RPBE against rev-vdW-DF2": {"on_each_member's_sign": {"agree": 3, "disagree": 0}, "on_each_pair's_order": {"agree": 2, "disagree": 0, "too_close_to_tell": 1}, "mean_difference": 1.03, "mean_absolute_difference_as_percent_of_the_mean_size": 28.8, "mean_absolute_difference_in_changes_between_members_as_percent_of_their_mean_size": 73.9}}}]}